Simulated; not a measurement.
{"material": "β-Al₁.₅In₀.₂₅Ga₀.₂₅O₃/β-Al₀.₇₅Ga₁.₂₅O₃ on β-Ga₂O₃(010)", "family": "junctions of β-Ga₂O₃'s alloys", "design": {"substrate": "beta-Ga2O3", "face": "010", "first": "beta-Al1.5In0.25Ga0.25O3", "second": "beta-Al0.75Ga1.25O3"}, "junction": "β-Al₁.₅In₀.₂₅Ga₀.₂₅O₃/β-Al₀.₇₅Ga₁.₂₅O₃ on β-Ga₂O₃(010)", "structure": "β-gallia", "substrate": "β-Ga₂O₃", "face": "(010)", "method": {"program": "dft", "version": "0.2.0 for most permittivities and relaxations of superlattices", "settings": "PAW at 520 eV. Each layer is relaxed in r²SCAN as a strained bulk crystal. Its band edges are those of a dielectric-dependent hybrid, which is PBE0 with its share of exact exchange set once to the inverse of the layer's electronic permittivity in r²SCAN. r²SCAN adds the shifts from a finer k-mesh and from spin–orbit coupling. The potentials at the atoms of an r²SCAN superlattice line up the two layers, whose middles are held while the interfaces relax, and the barriers are the mean of its two interfaces'."}, "check_against_measurements": {"summary": "The barrier for electrons was compared with 10 measured junctions of β-(Al,Ga)₂O₃ on β-Ga₂O₃ (Bhuiyan et al., 2020, 2021 and 2023; Wakabayashi et al., 2018), each a valence offset from photoemission plus measured gaps, with up to 52% Al, which was rounded to eighths. Its mean error was 0.07 eV in a value and 0.12 eV in a change between two junctions, but nine of the ten come from one laboratory and are uncertain by 0.15 to 0.2 eV, and four are on (100), which isn't offered here since its calculated value depends by up to 0.2 eV on where the alloy's cell is cut. The barrier for holes, on which the type of alignment rests, failed its check, and the face's effect, alloys with In or more Al, other substrates and the gaps are unchecked.", "properties": {"barrier for electrons": {"bar": "met", "least_change_taken_as_resolved": "0.2 eV"}}, "failed": {"barrier for holes": "an error in a change of 0.133 eV, against a bar of 0.06 and 0.125 for predicting no change"}}, "warnings": "An alloy is one small ordered cell, the interfaces are undoped, and the atoms don't vibrate. Whether a layer could be grown, or would relax its strain, separate or take another structure, is untested.", "definitions": "The barrier for electrons is the second layer's conduction edge less the first's, and that for holes is the first's valence edge less the second's. Of the four methods, the last is the result, and the only one that the check against measurements speaks of. The substrate only sets the lattice in the plane. Strain is positive under tension, against a lattice that in an alloy is interpolated linearly between calculated ones.", "barriers_from_the_first_layer_into_the_second_eV": {"r²SCAN": {"electrons": -0.187, "holes": -0.037}, "HSE06": {"electrons": -0.12, "holes": -0.039}, "dielectric-dependent hybrid": {"electrons": -0.197, "holes": -0.197}, "that hybrid with spin–orbit coupling": {"electrons": -0.198, "holes": -0.197}}, "calculated_alignment": "straddling (type I)", "layers": [{"material": "β-Al₁.₅In₀.₂₅Ga₀.₂₅O₃", "is_an_ordered_model_of_an_alloy": true, "strains_along_the_cell_vectors_in_the_plane_percent": [1.57, 1.26], "principal_strains_in_the_plane_percent": [1.03, 1.67], "strain_along_the_growth_percent": -0.57, "mean_bonds_A": {"In–O": 2.14, "Al–O": 1.959, "Al–O in tetrahedra": 1.788, "Ga–O in tetrahedra": 1.832}, "electronic_permittivity_r2scan": 3.22, "share_of_exact_exchange": 0.311, "orbitals_of_the_edges_r2scan": {"valence": {"O 2p": 0.979, "Al 3p": 0.013}, "conduction": {"O 2s": 0.271, "O 2p": 0.119, "In 5s": 0.227, "Al 3s": 0.195, "Al 3p": 0.02, "Ga 4s": 0.154, "Ga 4p": 0.01}}, "gap_eV": {"r²SCAN": 3.729, "HSE06": 4.81, "dielectric-dependent hybrid": 6.175, "that hybrid with spin–orbit coupling": 6.176}, "structure_before_relaxing_A": {"symbols": ["O", "O", "O", "O", "O", "O", "O", "O", "O", "O", "O", "O", "In", "Al", "Al", "Al", "Al", "Al", "Ga", "Al"], "cell": [[5.809, 0.0, 0.0], [-2.925066, 11.899769, 0.0], [0.0, 0.0, 2.964996]], "positions": [[0.156354, 1.963462, 0.0], [2.764431, 2.05866, 0.0], [0.04208, 5.902285, 0.0], [2.841854, 5.997484, 0.0], [0.119503, 9.841109, 0.0], [2.72758, 9.936307, 0.0], [4.304387, 0.047599, 1.482498], [1.582036, 3.891225, 1.482498], [4.190113, 3.986423, 1.482498], [-1.306179, 7.913346, 1.482498], [1.301898, 8.008545, 1.482498], [-1.420453, 11.85217, 1.482498], [2.990452, 4.045922, 0.0], [-0.106518, 7.853848, 0.0], [1.356015, 1.903963, 1.482498], [1.527919, 9.995806, 1.482498], [4.354899, 1.070979, 0.0], [-1.470965, 10.82879, 0.0], [-0.008432, 4.878905, 1.482498], [2.892366, 7.020864, 1.482498]]}, "structure_after_relaxing_A": {"symbols": ["O", "O", "O", "O", "O", "O", "O", "O", "O", "O", "O", "O", "In", "Al", "Al", "Al", "Al", "Al", "Ga", "Al"], "cell": [[5.809, 0.0, 0.0], [-2.925066, 11.899769, 0.0], [0.0, 0.0, 2.971924]], "positions": [[0.13476, 1.704797, -0.0], [2.718305, 1.854453, 0.0], [0.120768, 6.057026, 0.0], [2.886098, 6.268058, 0.0], [0.092887, 9.857814, -0.0], [2.696955, 10.00738, 0.0], [4.272882, 0.004858, 1.485962], [1.425205, 3.748641, 1.485962], [4.359818, 3.965542, 1.485962], [-1.239926, 7.943781, 1.485962], [1.340936, 8.121024, 1.485962], [-1.448639, 11.724674, 1.485962], [2.936573, 4.087418, 0.0], [-0.048732, 7.940685, -0.0], [1.30665, 1.702441, 1.485962], [1.496488, 10.046925, 1.485962], [4.316348, 0.968575, 0.0], [-1.495926, 10.773087, 0.0], [0.032327, 4.988438, 1.485962], [2.935563, 7.232073, 1.485962]]}}, {"material": "β-Al₀.₇₅Ga₁.₂₅O₃", "is_an_ordered_model_of_an_alloy": true, "strains_along_the_cell_vectors_in_the_plane_percent": [1.24, 1.39], "principal_strains_in_the_plane_percent": [1.22, 1.45], "strain_along_the_growth_percent": -1.25, "mean_bonds_A": {"Al–O": 1.943, "Ga–O": 1.996, "Ga–O in tetrahedra": 1.851}, "electronic_permittivity_r2scan": 3.47, "share_of_exact_exchange": 0.288, "orbitals_of_the_edges_r2scan": {"valence": {"O 2p": 0.985, "Ga 4p": 0.005}, "conduction": {"O 2s": 0.302, "O 2p": 0.054, "Al 3s": 0.13, "Ga 4s": 0.495, "Ga 4p": 0.018}}, "gap_eV": {"r²SCAN": 3.505, "HSE06": 4.651, "dielectric-dependent hybrid": 5.781, "that hybrid with spin–orbit coupling": 5.781}, "structure_before_relaxing_A": {"symbols": ["O", "O", "O", "O", "O", "O", "O", "O", "O", "O", "O", "O", "Al", "Al", "Al", "Ga", "Ga", "Ga", "Ga", "Ga"], "cell": [[5.809, 0.0, 0.0], [-2.925066, 11.899769, 0.0], [0.0, 0.0, 2.967325]], "positions": [[0.156354, 1.963462, 0.0], [2.764431, 2.05866, 0.0], [0.04208, 5.902285, 0.0], [2.841854, 5.997484, 0.0], [0.119503, 9.841109, 0.0], [2.72758, 9.936307, 0.0], [4.304387, 0.047599, 1.483662], [1.582036, 3.891225, 1.483662], [4.190113, 3.986423, 1.483662], [-1.306179, 7.913346, 1.483662], [1.301898, 8.008545, 1.483662], [-1.420453, 11.85217, 1.483662], [2.990452, 4.045922, 0.0], [-0.106518, 7.853848, 0.0], [1.356015, 1.903963, 1.483662], [1.527919, 9.995806, 1.483662], [4.354899, 1.070979, 0.0], [-1.470965, 10.82879, 0.0], [-0.008432, 4.878905, 1.483662], [2.892366, 7.020864, 1.483662]]}, "structure_after_relaxing_A": {"symbols": ["O", "O", "O", "O", "O", "O", "O", "O", "O", "O", "O", "O", "Al", "Al", "Al", "Ga", "Ga", "Ga", "Ga", "Ga"], "cell": [[5.809, 0.0, 0.0], [-2.925066, 11.899769, 0.0], [0.0, 0.0, 2.95376]], "positions": [[0.21836, 1.962715, 0.0], [2.754704, 2.111545, -0.0], [0.033759, 5.935364, -0.0], [2.833933, 5.91884, 0.0], [0.085036, 9.783703, 0.0], [2.744145, 9.946777, -0.0], [4.305986, 0.058262, 1.47688], [1.589529, 3.864084, 1.47688], [4.138182, 4.002829, 1.47688], [-1.268801, 7.844284, 1.47688], [1.271935, 7.977441, 1.47688], [-1.406892, 11.941722, 1.47688], [2.953981, 4.054633, -0.0], [-0.094406, 7.811038, 0.0], [1.396392, 1.922382, 1.47688], [1.501408, 10.006443, 1.47688], [4.375224, 1.144055, -0.0], [-1.46109, 10.853336, -0.0], [-0.026263, 4.848927, 1.47688], [2.89422, 7.009311, 1.47688]]}}], "superlattice": {"thicknesses_A": {"β-Al₀.₇₅Ga₁.₂₅O₃": 10.3, "β-Al₁.₅In₀.₂₅Ga₀.₂₅O₃": 10.4}, "atoms_held": [2, 5, 9, 12, 16, 19, 22, 25, 29, 32, 36, 39, 44, 47, 50, 53, 58, 61, 64, 67, 71, 74, 78, 81, 85, 88, 93, 96, 100, 103, 107, 110, 113, 116, 121, 124, 127, 130, 135, 138], "structure_before_relaxing_A": {"symbols": ["O", "O", "O", "O", "O", "O", "O", "O", "O", "O", "O", "O", "O", "O", "O", "O", "O", "O", "O", "O", "O", "O", "O", "O", "O", "O", "O", "O", "O", "O", "O", "O", "O", "O", "O", "O", "O", "O", "O", "O", "O", "O", "Al", "Al", "Al", "Al", "Al", "Al", "Al", "Al", "Al", "Al", "Ga", "Ga", "Ga", "Ga", "Ga", "Ga", "Ga", "Ga", "Ga", "Ga", "Ga", "Ga", "Ga", "Ga", "Ga", "Ga", "Ga", "Ga", "O", "O", "O", "O", "O", "O", "O", "O", "O", "O", "O", "O", "O", "O", "O", "O", "O", "O", "O", "O", "O", "O", "O", "O", "O", "O", "O", "O", "O", "O", "O", "O", "O", "O", "O", "O", "O", "O", "O", "O", "O", "O", "In", "In", "In", "Al", "Al", "Al", "Al", "Al", "Al", "Al", "Al", "Al", "Al", "Al", "Al", "Al", "Al", "Al", "Al", "Al", "Al", "Ga", "Ga", "Ga", "Ga", "Al", "Al", "Al"], "cell": [[5.809, 0.0, 0.0], [-2.925066, 11.899769, 0.0], [0.0, 0.0, 20.739894]], "positions": [[0.21836, 1.962715, 0.0], [0.21836, 1.962715, 2.95376], [0.21836, 1.962715, 5.90752], [0.21836, 1.962715, 8.86128], [2.754704, 2.111545, 2.95376], [2.754704, 2.111545, 5.90752], [2.754704, 2.111545, 8.86128], [0.033759, 5.935364, 0.0], [0.033759, 5.935364, 2.95376], [0.033759, 5.935364, 5.90752], [0.033759, 5.935364, 8.86128], [2.833933, 5.91884, 2.95376], [2.833933, 5.91884, 5.90752], [2.833933, 5.91884, 8.86128], [0.085036, 9.783703, 0.0], [0.085036, 9.783703, 2.95376], [0.085036, 9.783703, 5.90752], [0.085036, 9.783703, 8.86128], [2.744145, 9.946777, 2.95376], [2.744145, 9.946777, 5.90752], [2.744145, 9.946777, 8.86128], [4.305986, 0.058262, 1.47688], [4.305986, 0.058262, 4.43064], [4.305986, 0.058262, 7.3844], [1.589529, 3.864084, 1.47688], [1.589529, 3.864084, 4.43064], [1.589529, 3.864084, 7.3844], [1.589529, 3.864084, 10.33816], [4.138182, 4.002829, 1.47688], [4.138182, 4.002829, 4.43064], [4.138182, 4.002829, 7.3844], [-1.268801, 7.844284, 1.47688], [-1.268801, 7.844284, 4.43064], [-1.268801, 7.844284, 7.3844], [-1.268801, 7.844284, 10.33816], [1.271935, 7.977441, 1.47688], [1.271935, 7.977441, 4.43064], [1.271935, 7.977441, 7.3844], [1.518174, 0.041953, 1.47688], [1.518174, 0.041953, 4.43064], [1.518174, 0.041953, 7.3844], [1.518174, 0.041953, 10.33816], [2.953981, 4.054633, 0.0], [2.953981, 4.054633, 2.95376], [2.953981, 4.054633, 5.90752], [2.953981, 4.054633, 8.86128], [-0.094406, 7.811038, 2.95376], [-0.094406, 7.811038, 5.90752], [-0.094406, 7.811038, 8.86128], [1.396392, 1.922382, 1.47688], [1.396392, 1.922382, 4.43064], [1.396392, 1.922382, 7.3844], [1.501408, 10.006443, 1.47688], [1.501408, 10.006443, 4.43064], [1.501408, 10.006443, 7.3844], [1.501408, 10.006443, 10.33816], [4.375224, 1.144055, 0.0], [4.375224, 1.144055, 2.95376], [4.375224, 1.144055, 5.90752], [4.375224, 1.144055, 8.86128], [-1.46109, 10.853336, 2.95376], [-1.46109, 10.853336, 5.90752], [-1.46109, 10.853336, 8.86128], [-0.026263, 4.848927, 1.47688], [-0.026263, 4.848927, 4.43064], [-0.026263, 4.848927, 7.3844], [2.89422, 7.009311, 1.47688], [2.89422, 7.009311, 4.43064], [2.89422, 7.009311, 7.3844], [2.89422, 7.009311, 10.33816], [0.13476, 1.704797, 11.824122], [0.13476, 1.704797, 14.796046], [0.13476, 1.704797, 17.76797], [2.718305, 1.854453, 11.824122], [2.718305, 1.854453, 14.796046], [2.718305, 1.854453, 17.76797], [2.718305, 1.854453, 0.0], [0.120768, 6.057026, 11.824122], [0.120768, 6.057026, 14.796046], [0.120768, 6.057026, 17.76797], [2.886098, 6.268058, 11.824122], [2.886098, 6.268058, 14.796046], [2.886098, 6.268058, 17.76797], [2.886098, 6.268058, 0.0], [0.092887, 9.857814, 11.824122], [0.092887, 9.857814, 14.796046], [0.092887, 9.857814, 17.76797], [2.696955, 10.00738, 11.824122], [2.696955, 10.00738, 14.796046], [2.696955, 10.00738, 17.76797], [2.696955, 10.00738, 0.0], [4.272882, 0.004858, 10.33816], [4.272882, 0.004858, 13.310084], [4.272882, 0.004858, 16.282008], [4.272882, 0.004858, 19.253932], [1.425205, 3.748641, 13.310084], [1.425205, 3.748641, 16.282008], [1.425205, 3.748641, 19.253932], [4.359818, 3.965542, 10.33816], [4.359818, 3.965542, 13.310084], [4.359818, 3.965542, 16.282008], [4.359818, 3.965542, 19.253932], [-1.239926, 7.943781, 13.310084], [-1.239926, 7.943781, 16.282008], [-1.239926, 7.943781, 19.253932], [1.340936, 8.121024, 10.33816], [1.340936, 8.121024, 13.310084], [1.340936, 8.121024, 16.282008], [1.340936, 8.121024, 19.253932], [-1.448639, 11.724674, 13.310084], [-1.448639, 11.724674, 16.282008], [-1.448639, 11.724674, 19.253932], [2.936573, 4.087418, 11.824122], [2.936573, 4.087418, 14.796046], [2.936573, 4.087418, 17.76797], [-0.048732, 7.940685, 11.824122], [-0.048732, 7.940685, 14.796046], [-0.048732, 7.940685, 17.76797], [-0.048732, 7.940685, 0.0], [1.30665, 1.702441, 10.33816], [1.30665, 1.702441, 13.310084], [1.30665, 1.702441, 16.282008], [1.30665, 1.702441, 19.253932], [1.496488, 10.046925, 13.310084], [1.496488, 10.046925, 16.282008], [1.496488, 10.046925, 19.253932], [4.316348, 0.968575, 11.824122], [4.316348, 0.968575, 14.796046], [4.316348, 0.968575, 17.76797], [-1.495926, 10.773087, 11.824122], [-1.495926, 10.773087, 14.796046], [-1.495926, 10.773087, 17.76797], [-1.495926, 10.773087, 0.0], [0.032327, 4.988438, 10.33816], [0.032327, 4.988438, 13.310084], [0.032327, 4.988438, 16.282008], [0.032327, 4.988438, 19.253932], [2.935563, 7.232073, 13.310084], [2.935563, 7.232073, 16.282008], [2.935563, 7.232073, 19.253932]]}, "structure_after_relaxing_A": {"symbols": ["O", "O", "O", "O", "O", "O", "O", "O", "O", "O", "O", "O", "O", "O", "O", "O", "O", "O", "O", "O", "O", "O", "O", "O", "O", "O", "O", "O", "O", "O", "O", "O", "O", "O", "O", "O", "O", "O", "O", "O", "O", "O", "Al", "Al", "Al", "Al", "Al", "Al", "Al", "Al", "Al", "Al", "Ga", "Ga", "Ga", "Ga", "Ga", "Ga", "Ga", "Ga", "Ga", "Ga", "Ga", "Ga", "Ga", "Ga", "Ga", "Ga", "Ga", "Ga", "O", "O", "O", "O", "O", "O", "O", "O", "O", "O", "O", "O", "O", "O", "O", "O", "O", "O", "O", "O", "O", "O", "O", "O", "O", "O", "O", "O", "O", "O", "O", "O", "O", "O", "O", "O", "O", "O", "O", "O", "O", "O", "In", "In", "In", "Al", "Al", "Al", "Al", "Al", "Al", "Al", "Al", "Al", "Al", "Al", "Al", "Al", "Al", "Al", "Al", "Al", "Al", "Ga", "Ga", "Ga", "Ga", "Al", "Al", "Al"], "cell": [[5.809, 0.0, 0.0], [-2.925066, 11.899769, 0.0], [0.0, 0.0, 20.739894]], "positions": [[0.212475, 1.855452, -0.014542], [0.227804, 1.932545, 2.93488], [0.21836, 1.962715, 5.90752], [0.226476, 1.868067, 8.864851], [2.751859, 2.10147, 2.941851], [2.754704, 2.111545, 5.90752], [2.747171, 2.075032, 8.849168], [0.062565, 6.002832, 0.03081], [0.0332, 5.94834, 2.959779], [0.033759, 5.935364, 5.90752], [0.05689, 5.99271, 8.827868], [2.821655, 5.930883, 2.935351], [2.833933, 5.91884, 5.90752], [2.833719, 5.939356, 8.899405], [0.058248, 9.825985, -0.053496], [0.087226, 9.784042, 2.953205], [0.085036, 9.783703, 5.90752], [0.093731, 9.79795, 8.852401], [2.741143, 9.955694, 2.943552], [2.744145, 9.946777, 5.90752], [2.732617, 9.941538, 8.877566], [4.286877, 0.044128, 1.469333], [4.305986, 0.058262, 4.43064], [4.30544, 0.053735, 7.383611], [1.57832, 3.86372, 1.472102], [1.589529, 3.864084, 4.43064], [1.584658, 3.861375, 7.377705], [1.518711, 3.804316, 10.213954], [4.124485, 4.038852, 1.50706], [4.138182, 4.002829, 4.43064], [4.13823, 4.012434, 7.347188], [-1.277799, 7.871175, 1.471851], [-1.268801, 7.844284, 4.43064], [-1.276169, 7.857365, 7.380132], [-1.244962, 7.911754, 10.333261], [1.277806, 8.010152, 1.45864], [1.271935, 7.977441, 4.43064], [1.275271, 7.98546, 7.37893], [1.511803, -0.037623, 1.400263], [1.518174, 0.041953, 4.43064], [1.52272, 0.020532, 7.392892], [1.492922, -0.074092, 10.411087], [2.934038, 4.054583, 0.062203], [2.944835, 4.056023, 2.966277], [2.953981, 4.054633, 5.90752], [2.943521, 4.036012, 8.787804], [-0.098348, 7.830064, 2.95366], [-0.094406, 7.811038, 5.90752], [-0.085232, 7.857558, 8.846627], [1.395309, 1.864007, 1.45079], [1.396392, 1.922382, 4.43064], [1.394608, 1.891478, 7.391626], [1.518581, 10.014347, 1.443228], [1.501408, 10.006443, 4.43064], [1.502578, 10.012779, 7.384632], [1.508233, 10.034554, 10.37492], [4.351504, 1.082596, -0.042722], [4.374097, 1.131037, 2.942585], [4.375224, 1.144055, 5.90752], [4.360835, 1.114279, 8.88129], [-1.457415, 10.853667, 2.939174], [-1.46109, 10.853336, 5.90752], [-1.467096, 10.831931, 8.872928], [-0.03191, 4.872041, 1.479813], [-0.026263, 4.848927, 4.43064], [-0.028926, 4.86045, 7.382856], [2.891758, 7.010481, 1.443816], [2.89422, 7.009311, 4.43064], [2.892344, 7.009216, 7.391635], [2.909042, 7.110145, 10.336053], [0.141608, 1.792985, 11.831565], [0.13476, 1.704797, 14.796046], [0.1358, 1.758475, 17.773241], [2.734132, 1.891434, 11.828147], [2.718305, 1.854453, 14.796046], [2.728633, 1.878342, 17.77066], [2.74397, 2.066878, -0.000315], [0.06623, 5.987654, 11.789105], [0.120768, 6.057026, 14.796046], [0.079634, 5.999063, 17.808985], [2.861991, 6.194749, 11.923379], [2.886098, 6.268058, 14.796046], [2.86669, 6.239145, 17.730675], [2.83349, 5.990086, -0.106052], [0.068752, 9.840086, 11.868696], [0.092887, 9.857814, 14.796046], [0.08152, 9.837622, 17.783908], [2.735069, 9.994109, 11.895012], [2.696955, 10.00738, 14.796046], [2.698902, 10.011271, 17.758377], [2.734771, 10.014445, -0.078565], [4.289215, 0.05889, 10.386939], [4.280229, 0.013005, 13.309525], [4.272882, 0.004858, 16.282008], [4.275009, -0.002777, 19.205574], [1.446861, 3.74858, 13.293305], [1.425205, 3.748641, 16.282008], [1.511637, 3.804219, 19.377457], [4.248874, 3.975227, 10.115798], [4.364197, 3.937682, 13.294063], [4.359818, 3.965542, 16.282008], [4.237412, 3.984936, 19.468791], [-1.239593, 7.926207, 13.313891], [-1.239926, 7.943781, 16.282008], [-1.279712, 7.8709, 19.262034], [1.271423, 8.035433, 10.346088], [1.331295, 8.109844, 13.312894], [1.340936, 8.121024, 16.282008], [1.335777, 8.070264, 19.259173], [-1.443408, 11.757036, 13.328316], [-1.448639, 11.724674, 16.282008], [-1.431901, 11.790809, 19.238068], [2.977422, 4.083686, 11.762078], [2.936573, 4.087418, 14.796046], [2.960621, 4.094798, 17.822334], [-0.07061, 7.892655, 11.826791], [-0.048732, 7.940685, 14.796046], [-0.069674, 7.901913, 17.786016], [-0.090721, 7.874114, -0.004736], [1.350572, 1.809694, 10.365114], [1.315688, 1.741106, 13.325798], [1.30665, 1.702441, 16.282008], [1.351312, 1.785934, 19.239748], [1.48861, 10.041222, 13.326287], [1.496488, 10.046925, 16.282008], [1.491665, 10.021569, 19.230736], [4.338113, 1.020469, 11.857586], [4.316348, 0.968575, 14.796046], [4.327949, 0.987061, 17.75116], [-1.481789, 10.801367, 11.852656], [-1.495926, 10.773087, 14.796046], [-1.494635, 10.784124, 17.776637], [-1.478428, 10.817914, -0.031412], [0.006501, 4.907269, 10.289642], [0.039307, 4.969063, 13.310682], [0.032327, 4.988438, 16.282008], [-0.000389, 4.913567, 19.309843], [2.930216, 7.23566, 13.332739], [2.935563, 7.232073, 16.282008], [2.905702, 7.121057, 19.254494]]}}, "run_times": ["r²SCAN relaxation of a strained layer in the DFT code (20 atoms): 49 s on 16 vCPUs (Intel Xeon).", "r²SCAN bands and permittivity of a strained layer in the DFT code (20 atoms): 80 s on 16 vCPUs (AMD EPYC).", "r²SCAN, HSE06, dielectric-dependent hybrid and spin–orbit levels of a strained layer in the DFT code (20 atoms): 96 s on 16 vCPUs (Intel Xeon).", "r²SCAN relaxation of a strained layer in the DFT code (20 atoms): 41 s on 16 vCPUs (AMD EPYC).", "r²SCAN bands and permittivity of a strained layer in the DFT code (20 atoms): 255 s on 16 vCPUs (AMD EPYC).", "r²SCAN, HSE06, dielectric-dependent hybrid and spin–orbit levels of a strained layer in the DFT code (20 atoms): 111 s on 16 vCPUs (Intel Xeon).", "r²SCAN relaxation of the superlattice (140 atoms): 75 s on 16 vCPUs (AMD EPYC)."]}